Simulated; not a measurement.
{"formula": "LaPd4In2Sn", "space_group": "R-3m", "property": "plasma frequency and Fermi velocity", "method": {"name": "r²SCAN", "program": "The DFT code and BoltzTraP2 26.3.1", "known_error": "In our tests on 28 metals, its plasma frequencies missed the measured ones by 13% in the median and were mostly too high, most of all in the magnets Fe and FeSn, at 1.7 and 2.6 times the measured."}, "notes": ["BoltzTraP2 interpolated the bands from 1008 irreducible k-points. The sums over the Fermi surface are at 300 K, without spin–orbit coupling. The plasma frequency is Drude's, unscreened. All electrons are taken to have one mean free path λ, which isn't calculated. Correlations that make electrons heavier are left out."], "values": {"plasma_frequency_eV": 5.2, "rms_fermi_velocity_1e5_m_per_s": 6.33, "resistivity_times_mean_free_path_1e-16_ohm_m2": 12.7, "lowest_plasma_frequency_eV": 3.98, "highest_plasma_frequency_eV": 5.71, "resistivity_times_mean_free_path_along_best_axis_1e-16_ohm_m2": 10.9, "resistivity_times_mean_free_path_along_worst_axis_1e-16_ohm_m2": 19.3}, "structure": {"cell": {"a": 4.557, "c": 27.233}, "sites": [["La", "3a", 0, 0, 0], ["Pd", "6c", 0, 0, 0.1356], ["Pd", "6c", 0, 0, 0.4008], ["In", "6c", 0, 0, 0.2453], ["Sn", "3b", 0, 0, 0.5]], "relaxed_in": "r²SCAN", "starting_structure": "a calculated one from the Alexandria database"}, "ground_state": {"method": "r²SCAN", "program": "dft", "energy_above_hull_meV_per_atom": 111, "magnetic_order": "none"}, "notes_on_the_results": {"notes": ["The plasma frequency is 5.71 eV in the ab plane and 3.98 along c, with a root mean square of 5.20. On their own k-mesh, these sums have 0.53 states per eV and atom at the Fermi level.", "The resistivity times λ is 10.9 × 10⁻¹⁶ Ω m² in the ab plane and 19.3 along c, with a harmonic mean of 12.7."]}, "run_times": {"this_property": ["r²SCAN single point with band energies (8 atoms, 338 k-points, bands at 58 k-points): 10 s on 4 vCPUs (AMD EPYC).", "r²SCAN single point with band energies, 6 runs (8 atoms, 338 k-points): from 6 s (bands at 144 k-points) to 13 s (bands at 1,008 k-points) on 16 vCPUs (AMD EPYC), summing to 63 s.", "BoltzTraP2, band interpolation and Boltzmann transport, 4 runs (8 atoms, 6 bands): from 7 s (58 irreducible k-points) to 14 s (1,008 irreducible k-points) on 4 vCPUs (AMD EPYC), summing to 39 s.", "Together these used 20 vCPU-minutes."]}}